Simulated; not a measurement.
{"formula": "Sr2BiBr", "space_group": "R-3m", "property": "band gap", "method": {"name": "HSE06, without phonons or spin–orbit coupling, but for the values that name the coupling", "program": "dft", "known_error": "In our tests on 56 compounds of Tl, Pb or Bi, HSE06 without spin–orbit coupling missed the measured gap by 0.5 eV on average, and was usually too wide."}, "notes": ["The change that spin–orbit coupling makes to the gap is from HSE06 made self-consistent with it.", "The gap with the coupling is the one to compare with measurement.", "In our tests on 16 gaps under 4 eV, HSE06 with the coupling was 0.2 eV narrower than measured on average, and it can be 1 eV narrower in an ionic crystal.", "The remaining notes are on the crystal's structure and ground state.", "The ground state's two gaps alone don't show whether spin–orbit coupling has inverted the bands."], "caution": "Some of these results are doubtful; see the notes after them.", "structure": {"cell": {"a": 4.84, "c": 21.862}, "sites": [["Sr", "6c", 0, 0, 0.2555], ["Bi", "3a", 0, 0, 0], ["Br", "3b", 0, 0, 0.5]], "relaxed_in": "r²SCAN+rVV10", "starting_structure": "a calculated one, made by putting other elements into a structure from the Materials Project or the Crystallography Open Database and relaxing it with the learned potential PET-OMat"}, "values": {"band_gap_eV": 1.14, "gap_type": "direct", "valence_top_at": "Γ", "conduction_bottom_at": "Γ", "least_direct_gap_eV": 1.14, "band_gap_with_spin_orbit_eV": 0.61, "least_direct_gap_with_spin_orbit_eV": 0.61}, "ground_state": {"method": "r²SCAN+rVV10", "program": "dft", "energy_above_hull_meV_per_atom": 72, "band_gap_eV": 0.94, "band_gap_with_spin_orbit_eV": 0.47, "magnetic_order": "none"}, "notes_on_the_results": {"notes": ["In so narrow a gap the coupling may have inverted the bands, which this calculation doesn't check.", "The remaining notes are on the crystal's structure and ground state.", "Another structure of this formula, one from OQMD in space group I4_1/amd, lies 38 meV per atom below the crystal."]}, "run_times": {"this_property": ["HSE06 single point with band energies (4 atoms, 108 k-points, bands at 2 k-points): 8 s on 16 vCPUs (AMD EPYC).", "HSE06+SOC single point (4 atoms, 108 k-points): 53 s on 16 vCPUs (AMD EPYC).", "Together these used 16 vCPU-minutes."]}}